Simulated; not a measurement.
{"formula": "Tl2NpO4", "space_group": "I4/mmm", "property": "effective masses", "method": {"name": "r²SCAN without spin–orbit coupling or phonons, as the bare bands' conductivity masses, averaged over each edge's carriers at 300 K", "program": "The DFT code and BoltzTraP2 26.3.1"}, "notes": ["A carrier's mass is the harmonic mean over directions.", "The distance to the next band is the least at one k-point, among the states within 0.1 eV of the edge.", "The masses are averaged over magnetic domains.", "The moments are held in their order, which a real crystal may have lost at 300 K. Another order, even of nearly the same energy, can halve or double a heavy mass.", "Values are capped at 50 mₑ. A heavier mass is only rough, and the interpolation's noise can make it far too light.", "In reality an actinide's 5f bands are much changed by spin–orbit coupling and by correlation, which are left out, so the figures for any edge that is made of them are only a rough guide.", "The remaining notes are on the crystal's structure and ground state.", "A partly filled 5f shell has several states in r²SCAN, and a calculation can end in one that is up to 0.1 eV per atom above the lowest, with another gap and another ranking of the magnetic orders.", "The ground state's moments on neptunium are the spins alone, without the orbital moments that spin–orbit coupling brings. The real moments on neptunium, and their order, may be quite different, or they may vanish.", "r²SCAN puts the filled 5f levels of neptunium too high and the empty ones too low, so the real gap may be much wider than r²SCAN's, as it was by 1.5 to 2 eV in our tests of three dioxides.", "With spin–orbit coupling a gap in r²SCAN is usually too narrow, so it needn't be nearer the real one than the gap without.", "r²SCAN can choose the wrong magnetic order, or give one to a crystal that really has none."], "caution": "Some of these results are doubtful; see the notes after them.", "values": {"electron_mass_mₑ": 2.1, "electron_masses_by_direction_mₑ": {"in the ab plane": 1.4, "along c": "over 50"}, "electron_density_of_states_mass_mₑ": 5.6, "effective_density_of_conduction_states_at_300_K_per_cm3": 3.3e+20, "distance_to_the_next_conduction_band_of_its_spin_eV": 0.0, "hole_mass_mₑ": 45, "hole_masses_by_direction_mₑ": {"in the ab plane": 32, "along c": "over 50"}, "hole_density_of_states_mass_mₑ": 21, "effective_density_of_valence_states_at_300_K_per_cm3": 2.5e+21, "distance_to_the_next_valence_band_of_its_spin_eV": 0.08}, "structure": {"cell": {"a": 4.329, "c": 13.913}, "sites": [["Tl", "4e", 0, 0, 0.3492], ["Np", "2a", 0, 0, 0], ["O", "4c", 0, 0.5, 0], ["O", "4e", 0, 0, 0.1358]], "relaxed_in": "r²SCAN", "starting_structure": "a calculated one from the Alexandria database"}, "ground_state": {"method": "r²SCAN", "program": "dft", "energy_above_hull_meV_per_atom": 0, "magnetic_order": "antiferromagnetic"}, "notes_on_the_results": {"notes": ["Electrons: 1.42 mₑ in the ab plane and 220 along c, with a harmonic mean of 2.12. Their density-of-states mass, with all bands and valleys, is 5.62 mₑ. At the edge's own wavevector, the next band of its spin lies 0.02 eV higher. Among the states within 0.1 eV of the edge, that vertical distance falls to zero.", "Holes: 31.7 mₑ in the ab plane and 240 along c, with a harmonic mean of 44.7. Their density-of-states mass, with all bands and valleys, is 21.4 mₑ. At the edge's own wavevector, the next band of its spin lies 0.08 eV lower. Among the states within 0.1 eV of the edge, that vertical distance is no smaller.", "The gap of these bands, 1.55 eV, is well under HSE06's, 2.80, so their edges may be other states than the real ones, or have other shapes.", "The magnetic cell is twice as large as the crystal's primitive cell. That folds the bands, so the next band can be the same one, brought from another wavevector."], "on_the_method": {"known_error": "We have no test on magnets or on bands as narrow as its holes', whose masses depend strongly on the functional, and whose real carriers often hop as small polarons."}}, "run_times": {"this_property": ["r²SCAN single point with band energies, 7 runs (14 atoms, 144 k-points, spin-polarised): from 24 s (bands at 1 k-point) to 95 s (bands at 320 k-points) on 16 vCPUs (Intel Xeon), summing to 7.0 min.", "BoltzTraP2, band interpolation and Boltzmann transport (14 atoms, 10 bands, 479 irreducible k-points): 16 s on 4 vCPUs (AMD EPYC).", "Together these used 1.9 vCPU-hours."]}}